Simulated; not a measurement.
{"formula": "Ho2Si4CN6", "space_group": "P2_1/c", "property": "elastic stiffness", "method": {"name": "r²SCAN, from the stresses under strains of about 1% with the atoms relaxed, at 0 K", "program": "our DFT code", "known_error": "In our tests of r²SCAN on semiconductors and insulators without moments, the bulk modulus was typically 6% from the measured one (167 crystals), and the shear modulus 4%, mostly too high (57)."}, "notes": ["The constants are the independent ones, in Voigt's notation, with x along a and y in the plane of a and b.", "The first three moduli are a polycrystal's, as Hill's means of Reuss's and Voigt's bounds, and they give the sound speeds and the Debye temperature. The hydrostatic bulk modulus is a single crystal's, in the limit of zero pressure. The minimum conductivity is Cahill's estimate of what vibrations alone would carry in the same solid fully disordered, at high temperature, and isn't the crystal's.", "An elastically stable crystal can still have unstable vibrations.", "With 4f held in the core, any softening from those electrons' order or their response to a strain is left out. In our tests on 19 such crystals of trivalent lanthanides, eight of them elements, the bulk modulus was typically 4% from the measured one.", "The remaining notes are on the crystal's structure and ground state.", "Ho is calculated as trivalent, with its 4f electrons held in the core, so their moment and levels are left out. Its PAW file is pslibrary's, regenerated with an added f projector that was set by agreement with VASP.", "The gap in r²SCAN is usually too narrow, but the 4f levels that are left out, above all Pr's and Tb's, can really lie inside a wide gap, and make the real one narrower still."], "values": {"bulk_modulus_GPa": 182, "shear_modulus_GPa": 110, "young_modulus_GPa": 275, "poisson_ratio": 0.25, "elastically_stable": true, "elastic_constants_GPa": {"C11": 383, "C12": 96.0, "C13": 127, "C22": 245, "C23": 114, "C33": 390, "C44": 110, "C55": 124, "C66": 101, "C15": -10.6, "C25": 24.5, "C35": 2.6, "C46": 1.4}, "density_g_per_cm3": 5.94, "hydrostatic_bulk_modulus_GPa": 177, "bulk_modulus_bounds_GPa": [177, 188], "shear_modulus_bounds_GPa": [108, 112], "universal_anisotropy_index": 0.26, "bulk_over_shear_modulus": 1.65, "young_moduli_along_x_y_z_GPa": [322, 196, 318], "linear_compressibilities_along_x_y_z_per_TPa": [1.44, 3.0, 1.22], "longitudinal_sound_speed_km_per_s": 7.44, "transverse_sound_speed_km_per_s": 4.3, "mean_sound_speed_km_per_s": 4.78, "debye_temperature_K": 629, "minimum_lattice_thermal_conductivity_W_per_m_K": 1.7}, "measured": ["Measured: bulk modulus 162 GPa (nitridocarbidosilicate, powder, high-pressure experiment)."], "structure": {"cell": {"a": 5.901, "b": 9.9, "c": 11.839, "beta": 119.6}, "sites": [["Ho", "4e", 0.1552, 0.0877, 0.4175], ["Ho", "4e", 0.1707, 0.0669, 0.9057], ["Si", "4e", 0.1786, 0.2269, 0.6589], ["Si", "4e", 0.2974, 0.7046, 0.8234], ["Si", "4e", 0.3354, 0.7124, 0.5792], ["Si", "4e", 0.4957, 0.521, 0.2502], ["C", "4e", 0.475, 0.7089, 0.247], ["N", "4e", 0.0056, 0.2099, 0.0014], ["N", "4e", 0.021, 0.2388, 0.2466], ["N", "4e", 0.2023, 0.0532, 0.6362], ["N", "4e", 0.2561, 0.5348, 0.7769], ["N", "4e", 0.4409, 0.5445, 0.6009], ["N", "4e", 0.4598, 0.7126, 0.9902]], "relaxed_in": "r²SCAN", "starting_structure": "a calculated one from the Materials Project"}, "ground_state": {"method": "r²SCAN", "program": "our DFT code", "energy_above_hull_meV_per_atom": 0, "magnetic_order_without_4f_moments": "none"}, "run_times": {"this_property": ["Our DFT code, r²SCAN relaxation in a fixed cell for the elastic constants, 9 runs (52 atoms, 45 k-points): from 25 s (2 steps) to 55 s (5 steps) on 16 vCPUs (AMD EPYC), summing to 6.1 min."]}}